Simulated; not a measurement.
{"formula": "NbMo2Fe9", "space_group": "R-3m", "property": "magnetocrystalline anisotropy and orbital moments", "method": {"name": "r²SCAN with spin–orbit coupling, in the projected form, by second variation, summed by tetrahedra, without the spins' canting", "program": "dft", "known_error": "On 20 ferromagnetic metals in our tests, given their measured structures and orders, it had the measured easy direction for 16 and the anisotropy constant within a factor of two for 10, but another order can reverse its sign. r²SCAN has no unique form for spins that can tilt. On 60 random magnets with small cells, in the DFT code but with smearing, older PAW data and coarser k-meshes, the spin–orbit part in its multicollinear form, which we trust less, differed from the projected form's by a median of 21%, and had the other sign for 6."}, "notes": ["The anisotropy is for 0 K, and includes the dipolar energy. We haven't tested the orbital moments against measurements.", "An element's sites are numbered as they come in the structure.", "The remaining notes are on the crystal's structure and ground state.", "r²SCAN puts the magnetic metals Cr, Fe and Co too low in energy beside many of their compounds, so one that has been made can seem unstable, most of all where that element is among its competing phases.", "r²SCAN can give a metal moments that are too large, or that the real one lacks, and can choose the wrong order."], "values": {"anisotropy_constant_MJ_per_m3": -0.47, "anisotropy_energy_meV_per_magnetic_atom": -0.052, "easy_plane_at_right_angles_to": "c", "direction_is_clear_of_the_k_point_error": true, "field_that_turns_it_out_of_the_plane_T": 0.75, "spin_magnetisation_T": 1.59, "orbital_moments_μB": {"spins along c": {"Nb": -0.025, "Mo": 0.009, "Fe1": 0.054, "Fe2": 0.055, "Fe3": 0.042}, "spins along a": {"Nb": -0.008, "Mo": 0.012, "Fe1": 0.05, "Fe2": 0.047, "Fe3": 0.048}}}, "structure": {"cell": {"a": 4.795, "c": 23.602}, "sites": [["Nb", "3a", 0, 0, 0], ["Mo", "6c", 0, 0, 0.1472], ["Fe", "3b", 0, 0, 0.5], ["Fe", "6c", 0, 0, 0.3328], ["Fe", "18h", 0.1655, 0.8345, 0.2483]], "relaxed_in": "r²SCAN", "starting_structure": "a calculated one from the Alexandria database"}, "ground_state": {"method": "r²SCAN", "program": "dft", "energy_above_hull_meV_per_atom": 200, "magnetic_order": "ferrimagnetic"}, "notes_on_the_results": {"notes": ["Spin–orbit coupling is added to the collinear state by second variation. In r²SCAN the spin moments within atomic spheres are Nb −0.60, Mo −0.06, Fe1 2.52, Fe2 2.61, Fe3 2.62 μB. The magnetic atoms are taken to be those of Fe1, Fe2 and Fe3.", "The spins lie in the plane at right angles to c. Along c they cost 0.052 meV per magnetic atom more, so K = −0.47 MJ/m³, to within about 0.04 from the k-points and how they are summed.", "In meV per magnetic atom, the energy along a less that along c is made of −0.079 from spin–orbit coupling in second variation with smearing, +0.010 from removing the smearing and +0.018 from the dipolar fields between the atoms (without a sample's shape). Half the change in each element's spin–orbit energy is Nb +0.040, Mo −0.056, Fe −0.059. That splits what two elements cause together equally between them, and would add up to the first part if second order were exact.", "Orbital moments are means over a site's atoms, projected on orthogonalised (Löwdin) atomic orbitals, in second variation, and positive where parallel to the atom's spin.", "As a magnet it has no easy axis, and so no magnetic hardness.", "The dipolar part is summed over the spin density of the run without spin–orbit coupling. It leaves out each atom's field on itself, taking an atom to be all the points that lie nearest to it.", "In its projected form, r²SCAN sees the spin density only along the direction that is being tested, so a tilt of the spins away from that direction has no exchange field. Symmetry lets the spins cant when they lie along some of these directions. The projected form leaves out the energy of that canting, which can exceed the whole anisotropy, and reverse its sign.", "The finest k-mesh has 2,048 points. The directions' energies are summed on it by tetrahedra, which have no smearing but converge more slowly with the k-mesh. The density, the spin and orbital moments and the elements' shares have a Gaussian smearing of 0.1 eV. The PAW data and the cutoff, of 561 eV, are the defaults of the DFT code."]}, "run_times": {"this_property": ["r²SCAN single point (12 atoms, 256 k-points, spin-polarised): 33 s on 4 vCPUs (Intel Xeon).", "NumPy and SciPy, dipolar sum over the spin density: 9 s on 4 vCPUs (Intel Xeon).", "r²SCAN single point with force-theorem magnetic anisotropy, continued from the converged state (12 atoms, 256 k-points, 2,048-point k-mesh for the non-self-consistent bands, spin-polarised): 4.7 min on 4 vCPUs (Intel Xeon).", "Together these used 22 vCPU-minutes."]}}